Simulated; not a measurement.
{"formula": "Ba2YSbO6", "space_group": "Fm-3m", "property": "dielectric response", "method": {"name": "r²SCAN perturbation theory, at 0 K", "program": "dft", "known_error": "In our tests against measurements, in r²SCAN, electronic permittivities of main-group and closed-shell compounds were typically 4% too high (65 crystals), and static ones from 20 to 40 were 16% off (20, mostly measured at room temperature)."}, "notes": ["The indices and the reflectance, at normal incidence, hold well below the gap and above the vibrations, and the polarisability is by Clausius and Mossotti's relation.", "Tensors have x along a and y in the plane of a and b, and a Born tensor is that of the atom at its site's listed position, with a row for each direction of the field.", "The listed frequencies are harmonic, at Γ and transverse, with each degenerate set given once. Stability away from Γ wasn't calculated.", "The values leave out spin–orbit coupling.", "The remaining notes are on the crystal's structure and ground state.", "The gap in r²SCAN is typically 20 to 30% too narrow, by our tests."], "caution": "Some of these results are doubtful; see the notes after them.", "values": {"static_permittivity": 21.7, "electronic_permittivity": 3.95, "ionic_permittivity": 17.8, "refractive_index": 1.99, "principal_refractive_indices": [1.988, 1.988, 1.988], "birefringence": 0.0, "reflectance_below_the_gap": 0.109, "electronic_polarisability_Å3_per_formula_unit": 17.8, "static_permittivity_tensor": [[21.7, 0, 0], [0, 21.7, 0], [0, 0, 21.7]], "electronic_permittivity_tensor": [[3.95, 0, 0], [0, 3.95, 0], [0, 0, 3.95]], "born_charges_e": [{"site": "Ba", "mean": 2.72}, {"site": "Y", "mean": 4.22}, {"site": "Sb", "mean": 4.89}, {"site": "O", "mean": -2.42, "tensor": [[-3.34, 0, 0], [0, -1.97, 0], [0, 0, -1.97]]}], "infrared_active_frequencies_cm-1": [111, 231, 326, 615], "permittivity_that_each_adds": [9.97, 4.91, 1.97, 0.92], "other_optical_frequencies_cm-1": [26, 101, 236, 371, 567, 760], "highest_polar_longitudinal_frequency_cm-1": 715}, "measured": ["Measured: static permittivity 25 (cubic)."], "structure": {"cell": {"a": 8.434}, "sites": [["Ba", "8c", 0.25, 0.25, 0.25], ["Y", "4a", 0, 0, 0], ["Sb", "4b", 0.5, 0.5, 0.5], ["O", "24e", 0.2639, 0, 0]], "relaxed_in": "r²SCAN", "starting_structure": "a calculated one from the Materials Project"}, "ground_state": {"method": "r²SCAN", "program": "dft", "energy_above_hull_meV_per_atom": 0, "magnetic_order": "none"}, "notes_on_the_results": {"notes": ["Of the 17.8 that the ions add to the mean permittivity, 9.97 comes from the vibration at 111 cm⁻¹ (kinetic energy 52% Ba, 23% O and 18% Sb), 4.91 from that at 231 cm⁻¹ (69% Y and 28% O) and 1.97 from that at 326 cm⁻¹ (54% Sb and 38% O). The polar vibrations' mean frequency, weighted by what each adds and taken over inverse squares, is 138 cm⁻¹.", "The lowest optical vibration's kinetic energy is 100% O, and the highest one's 100% O.", "The lowest vibration at Γ, at 26 cm⁻¹, is too near zero to tell whether the crystal would distort.", "The structure's symmetry forbids piezoelectricity."]}, "run_times": {"this_property": ["r²SCAN DFPT Γ-point phonons, permittivity and Born charges with their ground state (10 atoms, 4×4×4 k-mesh, 4×4×4 k-mesh for the density and further k-points of its own for the field's response): 40 s on 4 vCPUs (AMD EPYC)."]}}